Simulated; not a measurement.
{"formula": "C6H10Cl2N2", "space_group": "C2/c", "property": "effective masses", "method": {"name": "r²SCAN+rVV10 without spin–orbit coupling or phonons, as the bare bands' conductivity masses, averaged over each edge's carriers at 300 K", "program": "The DFT code and BoltzTraP2 26.3.1"}, "notes": ["A carrier's mass is the harmonic mean over directions.", "The distance to the next band is the least at one k-point, among the states within 0.1 eV of the edge.", "Coordinates of k are in the reciprocal axes of the conventional cell.", "The remaining notes are on the crystal's structure and ground state.", "In a crystal of molecules, the gap in r²SCAN+rVV10 was typically 35 to 45% narrower than by G₀W₀ in our tests."], "values": {"electron_mass_mₑ": 6.3, "electron_masses_by_direction_mₑ": {"along c": 3.8, "normal to the bc plane": 8.7, "along b": 11}, "electron_density_of_states_mass_mₑ": 6.9, "effective_density_of_conduction_states_at_300_K_per_cm3": 4.6e+20, "conduction_bottom_at": "near k = (0.35, 1, 0.03)", "distance_to_the_next_conduction_band_eV": 0.04, "hole_mass_mₑ": 3.1, "hole_masses_by_direction_mₑ": {"at 5° from c": 1.6, "at 5° from the normal to the bc plane": 4.2, "along b": 8.6}, "hole_density_of_states_mass_mₑ": 4.6, "effective_density_of_valence_states_at_300_K_per_cm3": 2.5e+20, "valence_top_at": "near k = (0.38, 0, 0.02)", "distance_to_the_next_valence_band_eV": 0.0}, "structure": {"cell": {"a": 7.238, "b": 14.364, "c": 7.801, "beta": 95.75}, "sites": [["C", "8f", 0.0887, 0.4085, 0.2235], ["C", "8f", 0.089, 0.4246, 0.7235], ["C", "8f", 0.1785, 0.4921, 0.1973], ["H", "8f", 0.1034, 0.2832, 0.6506], ["H", "8f", 0.1591, 0.344, 0.2004], ["H", "8f", 0.1829, 0.0079, 0.8442], ["H", "8f", 0.2093, 0.1539, 0.382], ["H", "8f", 0.2613, 0.3181, 0.8182], ["N", "8f", 0.1872, 0.3381, 0.7015], ["Cl", "8f", 0.0233, 0.1738, 0.9858]], "relaxed_in": "r²SCAN+rVV10", "starting_structure": "a measured one from the Crystallography Open Database"}, "ground_state": {"method": "r²SCAN+rVV10", "program": "dft", "energy_above_hull_meV_per_atom": 163, "magnetic_order": "none"}, "notes_on_the_results": {"notes": ["The remaining notes are on the crystal's structure and ground state.", "Another structure of this formula, a measured one (COD 7101077) in space group P-1, made of separate Cl and C₆H₁₀N₂ groups whose atoms are bonded differently, lies 16 meV per atom below the crystal."], "on_the_method": {"known_error": "We have no test on crystals of molecules or on bands as narrow as its electrons' and holes', whose masses depend strongly on the functional, and whose real carriers often hop as small polarons."}}, "run_times": {"this_property": ["r²SCAN+rVV10 single point with band energies, 6 runs (40 atoms, 30 k-points): from 5 s (bands at 2 k-points) to 37 s (bands at 155 k-points) on 16 vCPUs, summing to 2.2 min.", "BoltzTraP2, band interpolation and Boltzmann transport (40 atoms, 8 bands, 457 irreducible k-points): 7 s on 4 vCPUs (AMD EPYC).", "Together these used 36 vCPU-minutes."]}}